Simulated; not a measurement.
{"formula": "Rb2Tl2PtO6", "space_group": "C2/m", "property": "refractive index and optical absorption", "method": {"name": "r²SCAN by independent particles, moved to HSE06's gap, without excitons, local fields, phonons or spin–orbit coupling", "program": "dft", "known_error": "In our tests on 54 crystals with direct gaps over 1.2 eV, it missed the refractive index measured below the gap by 3% on average, while Abbe numbers were about a quarter too high, and absorption near the edge was often only half the measured."}, "notes": ["If p, d or f levels of Tl and Pt form a band edge, spin–orbit coupling mixes them, which can brighten a weak or forbidden transition, though not one that parity forbids, and can shrink the spread between polarisations.", "The onsets share the error of HSE06's gap. We have no test on such crystals, and in our tests on nine compounds of Pd, Pt or Ir without moments, none an oxide, fluoride or chloride, HSE06 missed the measured gap by 0.3 eV on average, either way.", "The remaining notes are on the crystal's structure and ground state.", "In our tests on compounds of Rh, Ir, Pd, Pt or Au with oxygen or a halogen, the gap in r²SCAN was typically 30 to 50% narrower than HSE06's, which may itself be too wide."], "values": {"refractive_index_at_long_wavelengths": 2.2, "electronic_permittivity": 4.86, "refractive_index_at_589_nm": 2.35, "refractive_index_at_589_nm_by_polarisation": {"perpendicular to the ab plane": 2.04, "along b": 2.47, "along a": 2.49}, "birefringence_at_long_wavelengths": 0.344, "birefringence_at_589_nm": 0.454, "abbe_number": null, "onset_of_direct_absorption_at_1_per_μm_eV": 2.95, "onset_above_band_gap_eV": 0.59, "onset_of_direct_absorption_at_10_per_μm_eV": 3.33, "direct_absorption_at_589_nm_per_μm": 0, "efficiency_of_an_ideal_solar_cell_0.5_μm_thick_by_direct_absorption_percent": 4.7}, "structure": {"cell": {"a": 5.859, "b": 9.963, "c": 6.724, "beta": 107.17}, "sites": [["Rb", "4g", 0, 0.1701, 0], ["Tl", "4h", 0, 0.3349, 0.5], ["Pt", "2c", 0, 0, 0.5], ["O", "4i", 0.2352, 0, 0.3332], ["O", "8j", 0.204, 0.1483, 0.6684]], "relaxed_in": "r²SCAN", "starting_structure": "a guess, made by putting other elements into another crystal's structure, and relaxing or resizing it with learned potentials"}, "ground_state": {"method": "r²SCAN", "program": "dft", "energy_above_hull_meV_per_atom": 0, "magnetic_order": "none"}, "notes_on_the_results": {"notes": ["Every transition is moved up by 0.87 eV, which makes the least direct gap 2.61 eV, as in HSE06. The band gap in HSE06 is 2.36 eV, and without phonons nothing is absorbed between the two.", "The transition across r²SCAN's least direct gap, at Γ, is forbidden or nearly so: its Kane energy 2|p|²/m is under 0.01 eV. The first transition at that point whose mean Kane energy is 1 eV or more lies 1.26 eV higher.", "Direct absorption that is under 1 per μm, but can still matter in a thick piece, begins at the least direct gap of 2.61 eV.", "Some polarisation reaches 1 per μm at 2.91 eV, and at 3.39 eV all of them do, a spread of 0.47 eV. The first polarisation lies at 3° from a and the last perpendicular to the ab plane, 89° apart.", "Up to 10 eV, the mean ε₂, smoothed by 0.1 eV, has 6 peaks, of which the lowest in energy and the most prominent are 4.2 at 3.6 eV, 5.6 at 4.9 eV, 6.4 at 6.8 eV and 3.8 at 7.6 eV.", "The mean index rises by 0.1388 from 656 to 486 nm, for an Abbe number of 9.7, which doesn't count, since the crystal absorbs at or near those wavelengths.", "Sunlight (AM1.5G) offers 8.0 mA/cm² above the band gap of 2.36 eV, of which a film 500 nm thick on a mirror, with no reflection at its front, absorbs 2.5 by direct transitions. With only the radiative loss of a perfect absorber with that gap, a film's efficiency would be 4.7%.", "Spin–orbit coupling, which is left out, narrows the band gap by 0.07 eV, but hardly changes the least direct one."]}, "run_times": {"this_property": ["HSE06 single point with band energies (11 atoms, 100 k-points, bands at 5 k-points): 27 s on 16 vCPUs (Intel Xeon).", "r²SCAN single point with independent-particle optics (11 atoms, 100 k-points, 93 bands, k·p interpolation between the k-points): 51 s on 4 vCPUs (Intel Xeon).", "r²SCAN single point with independent-particle optics (11 atoms, 100 k-points, 1 k-point for the optics, 23 empty bands): 13 s on 4 vCPUs (AMD EPYC).", "Together these used 11 vCPU-minutes."]}}